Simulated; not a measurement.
{"formula": "MgZnS2", "space_group": "P3m1", "property": "surface energy and band edges", "of": {"face": "(1 0 -1 2)", "terminations": ["half a plane of Mg, with S at 0.53 Å beneath it as cut", "half a plane of Mg, with S at 0.93 Å beneath it as cut"]}, "method": {"name": "r²SCAN on a slab, with HSE06 for the band edges that are marked so", "program": "dft", "known_error": "In our tests on ten faces, ionisation energies were on average 0.4 eV off in HSE06 and 0.8 in r²SCAN, and up to 1.1 and 1.7 too low (MgO), and seven faces' affinities 0.3 and 0.4 eV off on average, and up to 0.9 and 1.2; the surface energy is untested."}, "notes": ["The band edges are the crystal's own, and leave out the face's states in the gap, which either side may hold.", "The cut leaves half of one plane on each side, and a face that ends in a whole plane can have very different values.", "The cut breaks 5.5 Mg–S (2.41 to 2.46 Å) and 5.5 Zn–S (2.34 to 2.38 Å) bonds per nm², for the two new faces together.", "The slab's two sides differ, so its energy and stress are their means, and any pair of numbers is in the order of the terminations.", "The slab is bare and stoichiometric. A learned potential (PET-OMat) chose its cut and starting positions, from which r²SCAN relaxed it, with its middle held. A reconstruction may have been missed.", "The remaining notes are on the crystal's structure and ground state.", "The gap in r²SCAN is typically 20 to 30% too narrow, by our tests."], "caution": "Some of these results are doubtful; see the notes after them.", "values": {"mean_surface_energy_J_per_m2": 0.78, "ionisation_energy_eV": [6.85, 6.61], "electron_affinity_eV": [3.81, 3.56], "ionisation_energy_hse06_eV": [7.3, 7.02], "electron_affinity_hse06_eV": [3.64, 3.36], "filled_surface_states_above_valence_top_eV": 0.7, "mean_tensile_surface_stress_averaged_over_directions_N_per_m": 0.3, "outer_atoms_move_out_from_slab_middle_A": [{"Mg": -1.12}, {"Mg": -0.89}]}, "structure": {"cell": {"a": 3.91, "c": 6.384}, "sites": [["Mg", "1a", 0, 0, 0], ["Zn", "1b", "1/3", "2/3", 0.498], ["S", "1a", 0, 0, 0.6145], ["S", "1b", "1/3", "2/3", 0.132]], "relaxed_in": "r²SCAN", "starting_structure": "a calculated one from the Open Quantum Materials Database", "slab": {"atoms": 80, "thickness_A": 23.2, "surface_cell": {"a": 7.82, "b": 9.31, "gamma": 90.0}}}, "ground_state": {"method": "r²SCAN", "program": "dft", "energy_above_hull_meV_per_atom": 32, "magnetic_order": "none"}, "notes_on_the_results": {"notes": ["Relaxing forms new Mg–S bonds of 2.44 Å in place of severed ones.", "It moves Mg atoms by up to 2.2 Å, so the values are of a face that has rearranged, and may no longer end as it was cut."]}, "run_times": {"this_property": ["The learned potential PET-OMat, first guess at the structure, which DFT may not use (4 atoms): 12 s on 4 vCPUs (AMD EPYC).", "The learned potential PET-OMat, screening and relaxations of candidate slabs, 4 runs (at most 128 atoms): from 43 s (1 face) to 3.0 min (12 faces) on 16 vCPUs, summing to 5.6 min.", "r²SCAN single point, 9 runs (cell with vacuum): from 12 s (40 atoms, 12 k-points) to 4.6 min (44 atoms, 70 k-points) on 16 vCPUs, summing to 9.0 min.", "r²SCAN single point, 9 runs: from 11 s (4 atoms, 180 k-points) to 1.8 min (4 atoms, 2,800 k-points) on 4 vCPUs (Intel Xeon), summing to 5.1 min.", "r²SCAN relaxation in a fixed cell, 6 runs (cell with vacuum): from 15 s (20 atoms, 15 k-points, 4 steps) to 79 s (56 atoms, 6 k-points, 8 steps) on 16 vCPUs (Intel Xeon), summing to 4.3 min.", "r²SCAN single point with band energies, 3 runs (cell with vacuum): from 50 s (28 atoms, 24 k-points, bands at 26 k-points) to 3.2 min (80 atoms, 9 k-points, bands at 17 k-points) on 16 vCPUs (Intel Xeon), summing to 5.2 min.", "r²SCAN single point with band energies, 2 runs (4 atoms, bands at 1 k-point): 5 s (75 k-points) and 6 s (108 k-points) on 4 vCPUs (Intel Xeon).", "HSE06 single point with band energies (4 atoms, 75 k-points, bands at 1 k-point): 13 s on 16 vCPUs (Intel Xeon).", "HSE06 single point, 3 runs (cell with vacuum): from 22 s (28 atoms, 4 k-points) to 2.5 min (56 atoms, 4 k-points) on 16 vCPUs (Intel Xeon), summing to 3.4 min.", "Together these used 7.7 vCPU-hours.", "These runs were for 4 cuts of its faces together."]}}